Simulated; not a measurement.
{"material": "amorphous Ta₀.₆La₀.₄O₂.₁ on Si₃Ge", "family": "amorphous insulators on silicon, germanium and other cubic channels", "design": {"channel": "Si3Ge", "host": "Ta", "guest": "La", "share": 0.4, "nitrogen": 0}, "what": "one cell of amorphous Ta₀.₆La₀.₄O₂.₁", "formula": "La12Ta18O63", "method": "Quenched from the melt with the learned potential PET-MAD, which also gave the vibrations, and relaxed with its cell in r²SCAN (our DFT code). The gap with vibrations is from one snapshot, so its difference from the gap at rest is noisy. A gap is at Γ. It passes over one filled level for every 20 anions, and up to as many empty ones that are spread over fewer than ten atoms. The optical permittivity is from r²SCAN in VASP.", "check_against_measurements": {"summary": "This method failed its check, against internal photoemission from one group on 12 channels and photoemission from seven groups on silicon. Between channels, a change in the insulator's conduction edge over the channel's valence edge was 0.68 eV off (root mean square), where 0.5 was allowed and predicting no change gives 0.70. A change of insulator was 0.69 eV off for electrons, against 0.64, and 0.87 for holes, against 0.92. Without silica, both were about twice as far off as predicting no change. Against internal photoemission, the conduction edges of insulators other than silica lay 0.5 eV too low on silicon, on average, and 0.5 eV too high on germanium. Barriers for holes were 0.7 eV too high on average, and Al₂O₃'s and HfO₂'s on silicon 0.9 to 2.3 eV too high. Nine of the alloy channels weren't compared, SiGe among them. The channel's gap, which the barrier for electrons subtracts, is unchecked, as are the density, the permittivity and the bonds.", "properties": {}}, "caveats": ["By our own rule, a cell is partly crystallised if its cations' strongest Bragg peak is over half a perfect crystal's. Glassy ones have 0.15 to 0.4 of it, and some lie between.", "The hybrid's gaps of these glasses can miss those of real films by about 2 eV either way. Silica's is 9.9 eV against a measured 8.9 (Afanas'ev and Stesmans, 2000)."], "quench_ps": 13.8, "partly_crystallised": false, "density_g_cm3": 7.486, "optical_permittivity_zz": 4.256, "gap_ev": {"r2scan": 4.29, "hse06": 5.386, "dielectric_dependent_pbe0": 6.014, "dielectric_dependent_pbe0_with_vibrations": 5.547}, "cations": {"La": {"anions_around": 7.583, "median_bond_angstrom": 2.51}, "Ta": {"anions_around": 5.889, "median_bond_angstrom": 1.968}}, "largest_force_left_ev_angstrom": 0.059, "structure_from_learned_potential": {"lattice_angstrom": [[11.022, 0.0, 0.0], [0.0, 11.022, 0.0], [0.0, 0.0, 11.022]], "sites_fractional": [["O", 0.2951, 0.9756, 0.0623], ["La", 0.0323, 0.6539, 0.6308], ["O", 0.8151, 0.2682, 0.6184], ["Ta", 0.705, 0.2982, 0.0919], ["O", 0.9546, 0.575, 0.4439], ["O", 0.1885, 0.9017, 0.8265], ["O", 0.2122, 0.5945, 0.5276], ["Ta", 0.8612, 0.4754, 0.3514], ["La", 0.5925, 0.5903, 0.9791], ["Ta", 0.4714, 0.7296, 0.69], ["O", 0.3338, 0.792, 0.6068], ["O", 0.5236, 0.614, 0.5775], ["O", 0.1725, 0.3077, 0.593], ["La", 0.3686, 0.7756, 0.17], ["O", 0.5964, 0.1746, 0.1438], ["O", 0.9578, 0.2985, 0.4425], ["O", 0.5961, 0.2515, 0.493], ["Ta", 0.2662, 0.7263, 0.4445], ["O", 0.9041, 0.1513, 0.2547], ["Ta", 0.2662, 0.5629, 0.914], ["O", 0.8112, 0.9619, 0.117], ["O", 0.305, 0.4065, 0.8661], ["O", 0.4267, 0.6988, 0.3837], ["O", 0.7384, 0.935, 0.8646], ["O", 0.4102, 0.1524, 0.293], ["Ta", 0.0085, 0.2937, 0.6122], ["O", 0.9693, 0.7822, 0.2606], ["O", 0.9597, 0.3039, 0.8191], ["Ta", 0.9305, 0.0744, 0.1041], ["O", 0.7071, 0.4799, 0.4465], ["La", 0.221, 0.0213, 0.6569], ["La", 0.367, 0.3146, 0.496], ["Ta", 0.4475, 0.0151, 0.3931], ["O", 0.8984, 0.6135, 0.8292], ["O", 0.5871, 0.8492, 0.6208], ["O", 0.5381, 0.8015, 0.0333], ["O", 0.1111, 0.8339, 0.473], ["Ta", 0.8287, 0.7766, 0.8658], ["O", 0.3205, 0.9039, 0.3767], ["La", 0.4469, 0.2454, 0.8508], ["O", 0.4799, 0.3637, 0.6725], ["O", 0.411, 0.6322, 0.8232], ["La", 0.7499, 0.7897, 0.2245], ["O", 0.44, 0.8889, 0.7956], ["O", 0.9979, 0.4094, 0.2515], ["Ta", 0.6452, 0.3253, 0.638], ["O", 0.4653, 0.4543, 0.3632], ["O", 0.2084, 0.681, 0.2855], ["O", 0.6981, 0.7364, 0.4292], ["Ta", 0.4397, 0.0867, 0.1202], ["O", 0.0194, 0.1272, 0.6598], ["O", 0.1836, 0.7493, 0.0342], ["O", 0.6149, 0.9821, 0.4193], ["O", 0.8198, 0.1896, 0.0132], ["Ta", 0.0734, 0.2501, 0.297], ["O", 0.7695, 0.0262, 0.6006], ["Ta", 0.572, 0.5892, 0.3973], ["O", 0.6426, 0.2129, 0.7665], ["O", 0.8396, 0.7925, 0.6697], ["O", 0.9726, 0.8368, 0.9196], ["O", 0.3506, 0.2251, 0.0592], ["Ta", 0.8563, 0.4501, 0.8151], ["O", 0.0324, 0.0623, 0.9517], ["O", 0.8684, 0.935, 0.4077], ["O", 0.0934, 0.0871, 0.3775], ["O", 0.1733, 0.4781, 0.0437], ["La", 0.7677, 0.1475, 0.4207], ["O", 0.1482, 0.6094, 0.8084], ["O", 0.0865, 0.2109, 0.1326], ["La", 0.1441, 0.2641, 0.9366], ["O", 0.2244, 0.3222, 0.3224], ["La", 0.8408, 0.1095, 0.7844], ["La", 0.3695, 0.4071, 0.174], ["O", 0.4909, 0.9504, 0.2157], ["O", 0.561, 0.3826, 0.0369], ["Ta", 0.568, 0.896, 0.8995], ["O", 0.3884, 0.5865, 0.0589], ["O", 0.0607, 0.9635, 0.1661], ["O", 0.8358, 0.5834, 0.2278], ["O", 0.5202, 0.0532, 0.9634], ["O", 0.7522, 0.3449, 0.2431], ["Ta", 0.1447, 0.9111, 0.983], ["O", 0.3872, 0.0937, 0.5343], ["O", 0.592, 0.6287, 0.2303], ["O", 0.2695, 0.1542, 0.8033], ["Ta", 0.0263, 0.9193, 0.3456], ["Ta", 0.7347, 0.8658, 0.5488], ["La", 0.0474, 0.6114, 0.1611], ["O", 0.6282, 0.7355, 0.8189], ["O", 0.708, 0.4661, 0.7369], ["O", 0.7889, 0.4263, 0.9732], ["O", 0.9627, 0.4588, 0.6628], ["O", 0.7729, 0.7145, 0.0123]]}, "structure_after_r2scan": {"lattice_angstrom": [[10.602, -0.173, -0.71], [-0.173, 11.463, 0.255], [-0.71, 0.255, 10.882]], "sites_fractional": [["O", 0.2533, 0.0358, 0.0287], ["La", 0.016, 0.6469, 0.6347], ["O", 0.8188, 0.27, 0.5862], ["Ta", 0.7232, 0.2881, 0.0966], ["O", 0.9551, 0.4815, 0.4981], ["O", 0.1524, 0.9264, 0.7999], ["O", 0.2004, 0.6071, 0.5328], ["Ta", 0.8906, 0.4489, 0.3341], ["La", 0.5995, 0.5814, 0.9935], ["Ta", 0.4739, 0.7343, 0.7116], ["O", 0.331, 0.7958, 0.6145], ["O", 0.5032, 0.6287, 0.5809], ["O", 0.1646, 0.2977, 0.5466], ["La", 0.3834, 0.7301, 0.1778], ["O", 0.5985, 0.1833, 0.175], ["O", 0.9494, 0.2769, 0.4095], ["O", 0.584, 0.2705, 0.4504], ["Ta", 0.2493, 0.7461, 0.4453], ["O", 0.8595, 0.1823, 0.2046], ["Ta", 0.255, 0.5367, 0.9005], ["O", 0.7684, 0.9637, 0.0933], ["O", 0.2929, 0.3975, 0.8346], ["O", 0.4248, 0.7827, 0.3963], ["O", 0.7394, 0.9166, 0.8562], ["O", 0.4015, 0.1186, 0.2843], ["Ta", 0.0033, 0.3158, 0.5963], ["O", 0.9856, 0.7931, 0.2466], ["O", 0.9471, 0.2785, 0.8862], ["Ta", 0.9011, 0.0753, 0.0857], ["O", 0.6892, 0.4873, 0.4929], ["La", 0.2141, 0.055, 0.6334], ["La", 0.3151, 0.4428, 0.5271], ["Ta", 0.4235, 0.9709, 0.3817], ["O", 0.911, 0.6105, 0.8319], ["O", 0.5944, 0.8492, 0.6314], ["O", 0.5764, 0.7901, 0.0562], ["O", 0.091, 0.8176, 0.488], ["Ta", 0.8233, 0.7499, 0.8563], ["O", 0.2382, 0.9081, 0.35], ["La", 0.4766, 0.2621, 0.839], ["O", 0.4956, 0.3871, 0.6564], ["O", 0.4197, 0.616, 0.8235], ["La", 0.7607, 0.7846, 0.2338], ["O", 0.4769, 0.8664, 0.827], ["O", 0.0299, 0.4213, 0.2525], ["Ta", 0.6479, 0.3354, 0.6046], ["O", 0.4402, 0.5059, 0.3732], ["O", 0.2114, 0.668, 0.2926], ["O", 0.7188, 0.7363, 0.4498], ["Ta", 0.4183, 0.0856, 0.1107], ["O", 0.033, 0.1752, 0.6947], ["O", 0.1994, 0.7858, 0.0444], ["O", 0.6094, 0.9635, 0.4096], ["O", 0.7607, 0.1792, 0.9794], ["Ta", 0.0966, 0.2515, 0.3028], ["O", 0.7994, 0.026, 0.5807], ["Ta", 0.5828, 0.6062, 0.4327], ["O", 0.6296, 0.2018, 0.7131], ["O", 0.8515, 0.7971, 0.6787], ["O", 0.97, 0.8238, 0.9481], ["O", 0.3641, 0.2419, 0.0614], ["Ta", 0.9046, 0.4337, 0.868], ["O", 0.9938, 0.0565, 0.9426], ["O", 0.8712, 0.9407, 0.3777], ["O", 0.0938, 0.0944, 0.3853], ["O", 0.102, 0.4795, 0.9689], ["La", 0.7513, 0.1456, 0.393], ["O", 0.17, 0.6465, 0.7946], ["O", 0.0823, 0.2129, 0.1402], ["La", 0.1609, 0.2335, 0.927], ["O", 0.2604, 0.3143, 0.3317], ["La", 0.8312, 0.1182, 0.7679], ["La", 0.4595, 0.3362, 0.2522], ["O", 0.4442, 0.9325, 0.1911], ["O", 0.5794, 0.3718, 0.0206], ["Ta", 0.6012, 0.9178, 0.9492], ["O", 0.3698, 0.5609, 0.0502], ["O", 0.034, 0.9894, 0.1701], ["O", 0.8645, 0.5945, 0.2617], ["O", 0.5196, 0.0586, 0.9753], ["O", 0.7374, 0.3675, 0.2594], ["Ta", 0.124, 0.9188, 0.9585], ["O", 0.3917, 0.0342, 0.5233], ["O", 0.5915, 0.6379, 0.2552], ["O", 0.3012, 0.1574, 0.7871], ["Ta", 0.0394, 0.926, 0.3415], ["Ta", 0.7284, 0.8756, 0.5485], ["La", 0.0304, 0.6423, 0.1222], ["O", 0.6509, 0.6915, 0.8147], ["O", 0.757, 0.4171, 0.7563], ["O", 0.8252, 0.4233, 0.0209], ["O", 0.0193, 0.4284, 0.7223], ["O", 0.8002, 0.6892, 0.0248]]}, "run_times": ["r²SCAN and HSE06 on the channel's crystal in our DFT code (8 atoms): 120 s on 16 vCPUs (Intel Xeon).", "melt, quench and vibrations of the glass with PET-MAD, 6 runs (93 atoms): 1,301 to 1,402 s each on 4 vCPUs (AMD EPYC).", "r²SCAN relaxation of the glass in our DFT code, 6 runs (93 atoms): 274 to 782 s each on 16 vCPUs (AMD EPYC, Intel Xeon).", "levels of the glass in our DFT code, once with HSE06 and twice with dielectric-dependent PBE0, 6 runs (93 atoms): 253 to 1,895 s each on 16 vCPUs (AMD EPYC, Intel Xeon).", "melt and quench of the insulator on the channel with PET-MAD, 10 runs (209 atoms): 513 to 1,065 s each on 16 vCPUs (AMD EPYC, Intel Xeon).", "r²SCAN relaxation of the stack in our DFT code, 10 runs (209 atoms): 185 to 395 s each on 16 vCPUs (AMD EPYC, Intel Xeon)."]}